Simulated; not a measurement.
{"formula": "Zn4Ga4Al", "space_group": "I4/mmm", "property": "orbital make-up of the electronic states", "method": {"name": "r²SCAN, with Löwdin's projections of the states", "program": "our DFT code", "known_error": "In our tests on 61 crystals, our DFT code and VASP agreed within 0.05 eV on a centre and 1 point on a share nine times in ten, but another choice of orbitals often changes a share by 10 to 60% of itself, and typically moves a centre by 0.1 eV, or by 0.3 for an early metal's d and 0.7 for a metal's p."}, "notes": ["Our DFT code projects the states on free atoms' orbitals, made orthogonal by Löwdin's method, and our own script averages over energy, so counts and shares are approximate.", "A shell's centre is the mean energy of the middle 80% of its filled states, over all its element's atoms, and its marks are the means around their 10% and 90% points. Its count includes its share of the bonds, so a formally empty shell has one too.", "In our tests against measurement (in arXiv:1505.05245 and arXiv:2007.11150), r²SCAN put the d states of Zn and Cd 1.6 to 3.2 eV too high.", "Energies are from the Fermi level, and states are counted down to −17 eV. A shell may have gaps between its marks, so its centre is a mean and needn't be a level. Weight in a distant band can pull a mark far out, and the centre too.", "Densities of states are of both spins, and are converged to about 5%, except beside narrow peaks and in dips. Those at the Fermi level are averaged over about 0.1 eV, so beside a steep edge they take in its tail.", "The rest of the states lies in shells that aren't named, such as most elements' outer s, or in no orbital, as between the atoms. Most metals' empty p shells aren't projected on, so their neighbours' counts and shares take in part of that weight."], "values": {"filled_shells": {"Zn 3d": {"electrons_per_atom": 10.0, "centre_eV": -7.89, "lower_mark_eV": -8.4, "upper_mark_eV": -7.4}, "Ga 4s": {"electrons_per_atom": 1.3, "centre_eV": -5.94, "lower_mark_eV": -10.5, "upper_mark_eV": -1.2}, "Ga 4p": {"electrons_per_atom": 2.4, "centre_eV": -4.48, "lower_mark_eV": -9.2, "upper_mark_eV": -0.9}, "Al 3p": {"electrons_per_atom": 2.1, "centre_eV": -4.91, "lower_mark_eV": -9.9, "upper_mark_eV": -1.0}}, "states_at_the_fermi_level_per_eV_per_atom": 0.33, "mean_states_per_eV_per_atom_in_ranges_from_the_fermi_level": {"−1.5 to 0 eV": 0.31, "−0.3 to 0 eV": 0.3, "0 to 0.3 eV": 0.31, "0 to 1.5 eV": 0.33}, "shares_at_the_fermi_level_percent": {"Ga 4p": 41, "Ga 4s": 15, "Al 3p": 7, "Zn 3d": 2, "the rest": 35}, "states_at_the_fermi_level_per_eV_per_atom_of_its_element": {"Zn 3d": 0.011, "Ga 4s": 0.11, "Ga 4p": 0.3, "Al 3p": 0.22}}, "structure": {"cell": {"a": 8.552, "c": 3.906}, "sites": [["Zn", "8i", 0.341, 0, 0], ["Ga", "8h", 0.3322, 0.3322, 0], ["Al", "2a", 0, 0, 0]], "relaxed_in": "r²SCAN", "starting_structure": "a calculated one from the Alexandria database"}, "ground_state": {"method": "r²SCAN", "program": "our DFT code", "energy_above_hull_meV_per_atom": 95, "magnetic_order": "none"}, "notes_on_the_results": {"notes": ["Within 1.5 eV of the Fermi level the density of states, per eV and atom and averaged over about 0.1 eV, is highest (0.35) at the upper end of that range. Within 1.5 eV of the Fermi level it is lowest (0.28) at the lower end of that range."]}, "run_times": {"this_property": ["Our DFT code, r²SCAN single point with density of states (9 atoms, 10×10×10 k-mesh, 19×19×19 k-mesh for the density of states): 24 s on 16 vCPUs (AMD EPYC)."]}}